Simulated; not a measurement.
{"formula": "PdAl", "space_group": "P2_13", "property": "shifts of the vibrations at Γ with pressure", "method": {"name": "harmonic modes at Γ, from force constants by perturbation theory in r²SCAN, in cells with 2% less and more volume, with the shape and atoms relaxed", "program": "Our DFT code, with our own scripts for the modes and their slopes", "known_error": "In our only test on a metal, Sb, the slope was nearly twice the measured one, while in 14 insulators without moments, half of 62 measured slopes, all under 10 cm⁻¹ per GPa, were met within 0.4."}, "notes": ["A Grüneisen parameter is −d ln ν/d ln V, and a slope is that times the frequency over the bulk modulus, both at zero pressure and 0 K.", "In our tests, two codes' Grüneisen parameters differed by up to 0.15 for lines above 170 cm⁻¹, and mostly by up to 0.4 for those from 90 to 150, and none under 90 was compared. For a line near 90 cm⁻¹ that pressure softens fast, they were −5.9 and −4.4.", "The k-points can move a metal's low modes far: in our tests a denser mesh raised one by half in one metal, and made a large imaginary one real in another."], "caution": "Some of these results are doubtful; see the notes after them.", "values": {"highest_mode_slope_cm-1_per_GPa": 3.8, "highest_mode_gruneisen_parameter": 1.87, "least_gruneisen_parameter_of_modes_from_50_cm-1": 1.4, "modes": [{"frequency_cm-1": 132, "symmetry": "A", "allowed_in": "Raman", "gruneisen_parameter": 2.6, "slope_cm-1_per_GPa": 2.0, "kinetic_energy_and_motion": "Pd 100%"}, {"frequency_cm-1": 133, "symmetry": "E", "allowed_in": "Raman", "gruneisen_parameter": 1.4, "slope_cm-1_per_GPa": 1.1, "kinetic_energy_and_motion": "Pd 88%"}, {"frequency_cm-1": 139, "symmetry": "T", "allowed_in": "Raman and infrared", "gruneisen_parameter": 1.6, "slope_cm-1_per_GPa": 1.4, "kinetic_energy_and_motion": "Pd 87%"}, {"frequency_cm-1": 152, "symmetry": "T", "allowed_in": "Raman and infrared", "gruneisen_parameter": 1.8, "slope_cm-1_per_GPa": 1.6, "kinetic_energy_and_motion": "Pd 93%"}, {"frequency_cm-1": 243, "symmetry": "T", "allowed_in": "Raman and infrared", "gruneisen_parameter": 2.27, "slope_cm-1_per_GPa": 3.3, "kinetic_energy_and_motion": "Al 78%, Pd 22%"}, {"frequency_cm-1": 244, "symmetry": "E", "allowed_in": "Raman", "gruneisen_parameter": 2.3, "slope_cm-1_per_GPa": 3.4, "kinetic_energy_and_motion": "Al 88%"}, {"frequency_cm-1": 278, "symmetry": "T", "allowed_in": "Raman and infrared", "gruneisen_parameter": 2.24, "slope_cm-1_per_GPa": 3.8, "kinetic_energy_and_motion": "Al 91%"}, {"frequency_cm-1": 301, "symmetry": "A", "allowed_in": "Raman", "gruneisen_parameter": 1.77, "slope_cm-1_per_GPa": 3.2, "kinetic_energy_and_motion": "Al 100%"}, {"frequency_cm-1": 340, "symmetry": "T", "allowed_in": "Raman and infrared", "gruneisen_parameter": 1.87, "slope_cm-1_per_GPa": 3.8, "kinetic_energy_and_motion": "Al 91%"}], "bulk_modulus_GPa": 166}, "structure": {"cell": {"a": 4.865}, "sites": [["Pd", "4a", 0.1023, 0.1023, 0.1023], ["Al", "4a", 0.4056, 0.4056, 0.4056]], "relaxed_in": "r²SCAN", "starting_structure": "a calculated one from the Materials Project"}, "ground_state": {"method": "r²SCAN", "program": "our DFT code", "energy_above_hull_meV_per_atom": 0, "magnetic_order": "none"}, "notes_on_the_results": {"notes": ["If it's really a metal, free electrons largely hide the infrared lines.", "A separate calculation of its harmonic spectrum, by frozen waves, found no imaginary mode at its own wavevectors.", "The remaining notes are on the crystal's structure and ground state.", "Only estimates put some other structures of this formula higher, so one may still be lower. They rest partly on a stored DFT result in VASP's r²SCAN+rVV10, shifted by a fit to the scale of our DFT code's r²SCAN, and partly on a structure that a learned potential relaxed, and DFT didn't."]}, "run_times": {"this_property": ["Our DFT code, r²SCAN relaxation in a fixed cell, 3 runs (8 atoms, 686 k-points): from 6 s (2 steps) to 9 s (3 steps) on 16 vCPUs (AMD EPYC), summing to 22 s.", "Our DFT code, r²SCAN DFPT Γ-point phonons with their ground state, 3 runs (8 atoms, 686 k-points): 89 s to 4.9 min each on 16 vCPUs, summing to 9.4 min.", "Together these used 2.6 vCPU-hours."]}}